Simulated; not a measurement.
{"formula": "Mn2VSe6", "space_group": "C2/m", "property": "magnetic ground state among collinear orders", "method": {"name": "r²SCAN+rVV10", "program": "dft", "known_error": "On metals of V to Ni other than oxides and halides in our tests, it told rightly whether a magnet has a net moment or is an antiferromagnet in 82 of 96, made strong magnets' net moments 14% too large on average, and gave moments to 13 of 22 that have no magnetic order. Its competing phases and elements may have used one too. Put on one zero, their energies agreed within 0.13 meV per atom in nine of ten, but about one magnetic run in fifty ended in another state."}, "notes": ["The moments are spins alone, and a site's is that within a sphere whose radius is about 0.4 of its atom's shortest bond.", "A label such as Se1 counts that element's sites, in the structure's order.", "The polarisation is averaged over about 0.1 eV.", "Moments that are too large can reverse the polarisation's sign, as they do in iron.", "In our tests, without rVV10, r²SCAN made most magnetic metals' net moments too large, a few by over half. A weak moment can be several times too large, and even a large one may not be real.", "Without a U, r²SCAN+rVV10 can turn an insulating sulfide or selenide with moments into a metal, as r²SCAN did GaV₄S₈ in our tests, though most such metals had no gap in HSE06 either."], "caution": "Some of these results are doubtful; see the notes after them.", "values": {"magnetic_order": "ferromagnetic", "kind_of_order_is_decided_in_this_method": true, "net_moment_μB_per_formula_unit": 7.15, "magnetisation_T": 0.43, "site_moments_μB": {"Mn": 3.24, "V": 1.5, "Se1": -0.15, "Se2": -0.18, "Se3": -0.17}, "spin_polarisation_at_fermi_level_percent": 70, "list_of_orders": [{"order": "parallel spins", "energy_meV_per_magnetic_atom": 0}, {"order": "spins opposed in none of the Mn–Mn pairs at 3.46 Å, none of the Mn–V pairs at 3.52 Å, none of the Mn–Mn pairs at 3.53 Å and all of the Mn–V pairs at 6.35 Å", "energy_meV_per_magnetic_atom": 6.4}, {"order": "spins opposed in none of the Mn–Mn pairs at 3.46 Å, none of the Mn–V pairs at 3.52 Å, all of the Mn–Mn pairs at 3.53 Å and none of the Mn–V pairs at 6.35 Å", "energy_meV_per_magnetic_atom": 22}, {"order": "Mn opposed to V (spins opposed in none of the Mn–Mn pairs at 3.46 Å, all of the Mn–V pairs at 3.52 Å, none of the Mn–Mn pairs at 3.53 Å and all of the Mn–V pairs at 6.35 Å)", "energy_meV_per_magnetic_atom": 50}, {"order": "spins opposed in all of the Mn–Mn pairs at 3.46 Å, half of the Mn–V pairs at 3.52 Å, half of the Mn–Mn pairs at 3.53 Å and none of the Mn–V pairs at 6.35 Å", "energy_meV_per_magnetic_atom": 54}]}, "structure": {"cell": {"a": 15.68, "b": 3.463, "c": 7.365, "beta": 105.65}, "sites": [["Mn", "4i", 0.3333, 0, 0.6673], ["V", "2a", 0, 0, 0], ["Se", "4i", 0.167, 0, 0.094], ["Se", "4i", 0.1689, 0, 0.5731], ["Se", "4i", 0.4974, 0, 0.752]], "relaxed_in": "r²SCAN+rVV10", "starting_structure": "a calculated one from the Alexandria database"}, "ground_state": {"method": "r²SCAN+rVV10", "program": "dft", "energy_above_hull_meV_per_atom": 17}, "notes_on_the_results": {"notes": ["By their coarse meshes of k-points, the list's energies can be several meV off.", "This is the lowest state found from 20 collinear starts. The list's distances and energies, per Mn or V atom, are from rougher runs with fewer k-points, on the structure relaxed from parallel spins. With the two compared states relaxed and with the full k-points, the best other state lies 6.5 meV per Mn or V atom higher. The list leaves out further states, from +22 up."]}}